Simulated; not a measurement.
{"formula": "La15GdO24", "space_group": "C2", "property": "surface energy and band edges", "of": {"face": "(1 1 0)", "terminations": ["LaO2, with O at 0.14 Å beneath it as cut", "La3O4, with LaO2 at 0.25 Å beneath it as cut"]}, "method": {"name": "r²SCAN on a slab, with HSE06 for the band edges that are marked so", "program": "dft", "known_error": "Magnets with a gap are untested, and on ten faces of other crystals ionisation energies were on average 0.8 eV too low in r²SCAN and 0.4 eV off in HSE06, and up to 1.7 and 1.1 too low."}, "notes": ["The slab was started in the crystal's magnetic order, and no other was tried at the face.", "The band edges are the crystal's own, and leave out the face's states in the gap, which either side may hold.", "The moments are sizes, for each element's outermost atoms, however deep those lie. Each is within a sphere whose radius is about 0.4 of its atom's shortest bond, so a change in that bond at the face changes the value by that alone.", "The cut breaks 13.2 La–O (2.40 to 2.51 Å) bonds per nm², for the two new faces together.", "The slab's two sides differ, so its energy and stress are their means, and any pair of numbers is in the order of the terminations.", "The slab's atoms weren't shaken in DFT, so any distortion that orders the orbitals at the face may have been missed. In our tests with a U on six faces whose ions have a choice of orbitals, shaking lowered two surface energies, by 12 and 23%.", "The slab is bare and stoichiometric. A learned potential (PET-OMat, with Tb for Gd) chose its cut and starting positions, from which r²SCAN relaxed it, with its middle held. A reconstruction may have been missed.", "The remaining notes are on the crystal's structure and ground state.", "The gap in r²SCAN is typically 20 to 30% too narrow, by our tests.", "r²SCAN can choose the wrong magnetic order, or give one to a crystal that really has none."], "caution": "Some of these results are doubtful; see the notes after them.", "values": {"mean_surface_energy_J_per_m2": 0.93, "ionisation_energy_eV": [4.37, 4.43], "electron_affinity_eV": [0.46, 0.52], "ionisation_energy_hse06_eV": [5.01, 5.08], "electron_affinity_hse06_eV": [0.04, 0.11], "filled_surface_states_above_valence_top_eV": 0.23, "empty_surface_states_below_conduction_bottom_eV": 0.48, "mean_tensile_surface_stress_averaged_over_directions_N_per_m": 0.3, "outer_atoms_move_out_from_slab_middle_A": [{"O": -0.11, "La": -0.16}, {"O": {"least": -0.31, "greatest": -0.1}, "La": -0.15}], "moment_within_spheres_of_topmost_atoms_μB": [{"Gd": 6.85}, {"Gd": 6.87}], "their_moment_within_spheres_in_the_crystal_μB": [{"Gd": 6.87}, {"Gd": 6.87}]}, "structure": {"cell": {"a": 16.01, "b": 11.339, "c": 11.338, "beta": 134.86}, "sites": [["La", "2a", 0, 0.0005, 0], ["La", "2a", 0, 0.5, 0], ["La", "2b", 0, 0.5573, 0.5], ["La", "4c", 0.0006, 0.2776, 0.7494], ["La", "4c", 0.0019, 0.7813, 0.7497], ["La", "4c", 0.2198, 0.0301, 0.4716], ["La", "4c", 0.2222, 0.5286, 0.973], ["La", "4c", 0.2493, 0.2775, 0.7768], ["La", "4c", 0.2484, 0.7808, 0.7193], ["Gd", "2b", 0, 0.0606, 0.5], ["O", "4c", 0.0974, 0.9126, 0.4916], ["O", "4c", 0.1025, 0.1506, 0.2134], ["O", "4c", 0.1024, 0.4068, 0.7128], ["O", "4c", 0.1022, 0.6507, 0.9911], ["O", "4c", 0.1256, 0.1346, 0.769], ["O", "4c", 0.129, 0.4184, 0.2776], ["O", "4c", 0.1282, 0.6415, 0.4794], ["O", "4c", 0.1289, 0.9182, 0.9823], ["O", "4c", 0.1348, 0.1758, 0.5162], ["O", "4c", 0.1394, 0.3799, 0.0175], ["O", "4c", 0.1405, 0.6762, 0.7617], ["O", "4c", 0.14, 0.8804, 0.2638]], "relaxed_in": "r²SCAN", "starting_structure": "a guess, made by putting other elements into another crystal's structure, and relaxing or resizing it with learned potentials", "slab": {"atoms": 120, "thickness_A": 24.1, "surface_cell": {"a": 9.81, "b": 9.84, "gamma": 70.5}}}, "ground_state": {"method": "r²SCAN", "program": "dft", "energy_above_hull_meV_per_atom": 5, "magnetic_order": "ferromagnetic", "kind_of_order_is_decided_in_this_method": false}, "notes_on_the_results": {"notes": ["The lowest of the face's empty states lies only 0.93 eV under the lower of the two vacuum levels. If it's on that side, it may reach well outside the face.", "Another cut of this face gives 0.92 J/m², as the mean of its two sides.", "The remaining notes are on the crystal's structure and ground state.", "The magnetic order is undecided, since the lowest states are too close to rank with confidence. The spins lie 9.8 Å or more apart and hardly couple, so they would be paramagnetic at all but the lowest temperatures."]}, "run_times": {"this_property": ["The learned potential PET-OMat, first guess at the structure, which DFT may not use (40 atoms): 8 s on 4 vCPUs (AMD EPYC).", "The learned potential PET-OMat, screening and relaxations of candidate slabs, 4 runs: from 94 s (at most 96 atoms, 1 face) to 9.7 min (at most 200 atoms, 7 faces) on 16 vCPUs (AMD EPYC), summing to 16 min.", "r²SCAN single point, 23 runs (spin-polarised): from 37 s (40 atoms, 3×3×3 k-mesh) to 12 min (240 atoms, 4 k-points, cell with vacuum) on 16 vCPUs (AMD EPYC), summing to 93 min.", "r²SCAN relaxation in a fixed cell, 10 runs (spin-polarised, cell with vacuum): from 2.1 min (80 atoms, 4 k-points, 5 steps) to 7.8 min (240 atoms, 1 k-point, 7 steps) on 16 vCPUs (AMD EPYC), summing to 38 min.", "r²SCAN single point with band energies (240 atoms, 4 k-points, bands at 14 k-points, spin-polarised, cell with vacuum): 13 min on 32 vCPUs (AMD EPYC).", "r²SCAN single point with band energies, 6 runs (spin-polarised): from 19 s (40 atoms, 2×2×2 k-mesh, bands at 1 k-point) to 13 min (120 atoms, 9 k-points, bands at 14 k-points, cell with vacuum) on 16 vCPUs (AMD EPYC), summing to 44 min.", "HSE06 single point (40 atoms, 2×2×2 k-mesh, spin-polarised): 58 s on 32 vCPUs (AMD EPYC).", "HSE06 single point, 5 runs (spin-polarised, cell with vacuum): from 6.9 min to 8.6 min (both of those: 80 atoms, 4 k-points) on 16 vCPUs (AMD EPYC), summing to 38 min.", "Together these used 69 vCPU-hours.", "These runs were for 5 cuts of its faces together."]}}